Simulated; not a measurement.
{"formula": "BaCaZnF6", "space_group": "Imma", "property": "refractive index and optical absorption", "method": {"name": "r²SCAN by independent particles, moved to HSE06's gap, without excitons, local fields, phonons or spin–orbit coupling", "program": "dft", "known_error": "In our tests on 54 crystals with direct gaps over 1.2 eV, it missed the refractive index measured below the gap by 3% on average, while Abbe numbers were about a quarter too high, and absorption near the edge was often only half the measured."}, "notes": ["The onsets rest on HSE06's gap, which is too narrow in such halides, and leave out excitons, which lower a real edge and so take back part of that error. In our tests on five, that gap lay from 1.5 eV under the measured edge of absorption to 0.3 above it.", "The remaining notes are on the crystal's structure and ground state.", "The gap of a halide in r²SCAN is typically 25 to 35% too narrow, by our tests."], "values": {"refractive_index_at_long_wavelengths": 1.5, "electronic_permittivity": 2.24, "refractive_index_at_589_nm": 1.5, "refractive_index_at_589_nm_by_polarisation": {"along a": 1.49, "along b": 1.52, "along c": 1.5}, "birefringence_at_long_wavelengths": 0.021, "birefringence_at_589_nm": 0.022, "abbe_number": 94, "onset_of_direct_absorption_at_1_per_μm_eV": 8.54, "onset_above_band_gap_eV": 1.4, "onset_of_direct_absorption_at_10_per_μm_eV": 9.24, "direct_absorption_at_589_nm_per_μm": 0, "efficiency_of_an_ideal_solar_cell_0.5_μm_thick_by_direct_absorption_percent": 0.0}, "structure": {"cell": {"a": 7.146, "b": 7.309, "c": 10.106}, "sites": [["Ba", "4e", 0, 0.25, 0.5859], ["Ca", "4a", 0, 0, 0], ["Zn", "4c", 0.25, 0.25, 0.25], ["F", "4e", 0, 0.25, 0.1511], ["F", "4e", 0, 0.25, 0.8663], ["F", "16j", 0.201, 0.0568, 0.3845]], "relaxed_in": "r²SCAN", "starting_structure": "a calculated one from the Alexandria database"}, "ground_state": {"method": "r²SCAN", "program": "dft", "energy_above_hull_meV_per_atom": 61, "magnetic_order": "none"}, "notes_on_the_results": {"notes": ["Every transition is moved up by 1.61 eV, which makes the least direct gap 7.16 eV, as in HSE06. That is also its band gap, to within 0.02 eV.", "The transition across r²SCAN's least direct gap, at Γ, is forbidden or nearly so: its Kane energy 2|p|²/m is under 0.01 eV. The first transition at that point whose mean Kane energy is 1 eV or more lies 1.54 eV higher.", "Direct absorption that is under 1 per μm, but can still matter in a thick piece, begins at the least direct gap of 7.16 eV.", "Some polarisation reaches 1 per μm at 8.15 eV, and at 8.73 eV all of them do, a spread of 0.58 eV. By axis, it is first reached at 8.67 eV along a, 8.73 eV along b and 8.15 eV along c.", "Up to 14 eV, the mean ε₂, smoothed, has peaks of 2.4 at 11.1 eV and 2.3 at 12.0 eV."]}, "run_times": {"this_property": ["HSE06 single point with band energies (18 atoms, 3×3×3 k-mesh, bands at 5 k-points): 38 s on 16 vCPUs (AMD EPYC).", "r²SCAN single point with independent-particle optics, 2 runs (18 atoms, 72 k-points): 24 s (1 k-point for the optics, 59 empty bands) and 6.2 min (80 empty bands) on 4 vCPUs (AMD EPYC).", "Together these used 36 vCPU-minutes."]}}